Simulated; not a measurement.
{"formula": "InTa(PO4)2(SO4)", "space_group": "Cc", "property": "point defect", "of": {"defect": "Ta on In's site"}, "method": {"name": "DD-RSH-CAM supercell at one k-point, with the atoms held where r²SCAN left them after a search in PBEsol, and corrected for its size", "program": "VASP 6.6.1, with our DFT code for the band gap and the permittivities, and pydefect 0.10.1 for the correction"}, "notes": ["Charges from +2 to 0 were calculated, in a supercell of 102 atoms whose images lie 9.4 Å apart. There, at one mean-value k-point, away from Γ, VASP relaxed ten defect structures with PBEsol, and then, with r²SCAN, the best at each charge that the defect held. A relaxation stops, often at its first step in the second functional, once it is predicted to gain under 4 meV more in the first or 8 meV in the second, and that gain is counted. One that runs out of steps may have up to 50 meV left. The size correction (after Kumagai and Oba) uses a static permittivity of 7.8 to 9.2 by axis.", "Where Ta has a partly filled d or f shell, its levels are less sure, since its structures and spins come from semilocal functionals, and a hybrid too can misplace such a shell.", "Only the nearest neighbours are listed, so longer bonds may be left out.", "The remaining notes are on the crystal's structure and ground state.", "In a wide-gap oxide of Ti, V, Nb, Ta, Mo or W, the gap in r²SCAN is typically 0 to 15% below the measured edge of absorption, by our tests."], "caution": "Some of these results are doubtful; see the notes after them.", "structure": {"cell": {"a": 14.635, "b": 8.496, "c": 9.374, "beta": 121.42}, "sites": [["In", "4a", 0.0069, 0.2463, 0.0179], ["Ta", "4a", 0.2061, 0.2586, 0.6148], ["P", "4a", 0.1078, 0.4658, 0.8152], ["P", "4a", 0.4628, 0.3917, 0.8137], ["S", "4a", 0.2503, 0.0971, 0.3188], ["O", "4a", 0.0242, 0.4351, 0.1765], ["O", "4a", 0.0646, 0.3398, 0.8747], ["O", "4a", 0.0559, 0.1979, 0.4676], ["O", "4a", 0.1796, 0.2073, 0.1891], ["O", "4a", 0.1889, 0.4276, 0.4662], ["O", "4a", 0.1786, 0.3861, 0.7544], ["O", "4a", 0.2391, 0.1082, 0.4679], ["O", "4a", 0.2198, 0.0679, 0.7569], ["O", "4a", 0.3599, 0.122, 0.363], ["O", "4a", 0.3593, 0.2899, 0.7534], ["O", "4a", 0.4443, 0.4489, 0.3622], ["O", "4a", 0.4864, 0.4011, 0.6762]], "relaxed_in": "r²SCAN", "starting_structure": "a calculated one from the Materials Project"}, "values": {"host_band_gap_eV": 7.56, "stable_charges": [2, 1, 0], "further_charges_may_be_stable": true, "transition_levels": [{"charges": "+2/+1", "above_valence_band_eV": 4.95, "below_conduction_band_eV": 2.61}, {"charges": "+1/0", "above_valence_band_eV": null, "below_conduction_band_eV": null}]}, "ground_state": {"method": "r²SCAN", "program": "our DFT code", "energy_above_hull_meV_per_atom": 40, "magnetic_order": "none"}, "notes_on_the_results": {"notes": ["VASP then ran DD-RSH-CAM on three of the defect's structures and on the perfect cell, with the atoms held. Those are the states that were stable in r²SCAN or might become so, with any other spin that lay lowest in PBEsol but that neither of the two could hold, and the hybrid hasn't tested any other charge. The valence-band top is the perfect cell's highest level, moved by r²SCAN's step from its k-point to the true top, and the gap of 7.6 eV is DD-RSH-CAM's by our DFT code. These values leave out spin–orbit coupling, which narrows the ground state's gap by 0.06 eV. DD-RSH-CAM's share of exact exchange falls from 100% at short range to 35% at long range, which is the inverse of the crystal's electronic permittivity, and is half way between at 0.4 Å. Where a band edge is made of d levels whose shell isn't full, DD-RSH-CAM's gap can be far too wide: by 1 to 3 eV in the monoxides from MnO to NiO (Liu et al., 2020, J. Phys.: Condens. Matter 32, 015502). In our tests it is 0.7 eV too wide in TiO₂, whose shell is empty, and in LiCoO₂, whose cobalt has no moment, it is 6.5 eV where HSE06 gives 4.2.", "As the Fermi level rises through the gap, the defect's charge goes from +2 to +1, then 0. (+2/+1) lies 4.95 eV above the valence-band top and 2.61 eV below the conduction-band bottom. (+1/0) isn't settled: at a charge of 0, a further electron may well be held like the one before it, but this method can't show by how much. It isn't known whether the defect can turn negative.", "Counting from the valence-band top, the study from r²SCAN's energies, in HSE06's gap of 5.0 eV, has (+2/+1) at 3.10 eV; (+1/0) not settled. That puts (+2/+1) 1.94 eV below HSE06's conduction-band bottom. That study's energy at a charge of +1 isn't plain r²SCAN's, whose self-interaction tends to spread a carrier. The trapped electron's energy is taken from its orbital, as calculated in the same structure without that carrier. Not all of that study's levels are settled.", "At a charge of +2, it has 6 O at 1.93 to 2.02 Å, where In had 6 O at 2.08 to 2.20 Å. At a charge of +1, with one unpaired electron and 90% of the atoms' spin on one Ta, it has 6 O at 1.93 to 2.01 Å, where In had 6 O at 2.08 to 2.20 Å.", "At a charge of +1, DD-RSH-CAM leaves a force of 0.9 eV/Å, net of any in the perfect cell, on an atom, so that state might gain up to some tenths of an eV by relaxing. With self-interaction taken out, the study in r²SCAN traps an electron 1.94 eV from the conduction-band bottom, at a charge of +1. Methods can differ by half an eV or more on such a carrier, even on one structure.", "The remaining notes are on the crystal's structure and ground state.", "The crystal's relaxation moved far from the starting structure."], "on_the_method": {"known_error": "This sort of defect wasn't checked systematically, but donors' levels deeper than 0.1 eV were 0.4 eV from measured ones on average, and anion vacancies' 0.2 eV."}}, "run_times": {"this_property": ["Our DFT code, r²SCAN DFPT permittivity and Born charges with their ground state (34 atoms, 24 k-points, further k-points of its own for the field's response): 27 s on 16 vCPUs (Intel Xeon).", "Our DFT code, RPA@r²SCAN dielectric matrix at one q-point with its ground state (34 atoms, 1 k-point, 2,075 empty bands, 150 eV screening cutoff): 59 s on 16 vCPUs (Intel Xeon).", "Our DFT code, DD-RSH-CAM single point (34 atoms, 16 k-points): 4.0 min on 16 vCPUs (Intel Xeon).", "Our DFT code, DD-RSH-CAM's screened stand-in single point with band energies (34 atoms, 16 k-points, bands at 1 k-point): 3.9 min on 16 vCPUs (Intel Xeon).", "Our DFT code, r²SCAN single point (34 atoms, 24 k-points): 43 s on 4 vCPUs (Intel Xeon).", "Our DFT code, HSE06 single point with band energies (34 atoms, 16 k-points, bands at 1 k-point): 4.8 min on 16 vCPUs (Intel Xeon).", "Our DFT code, r²SCAN single point with band energies (34 atoms, 36 k-points, bands at 4 k-points): 12 s on 16 vCPUs (Intel Xeon).", "Our DFT code, r²SCAN DFPT Γ-point phonons, permittivity and Born charges with their ground state (34 atoms, 24 k-points, further k-points of its own for the field's response): 6.3 min on 16 vCPUs (Intel Xeon).", "pydefect, finite-size charge corrections, 18 runs: 2 to 6 s each on 4 vCPUs, summing to 53 s.", "Its runs, timed or not, include those on the perfect crystal, and the semilocal search for the defect's structures."]}}